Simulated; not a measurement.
{"formula": "FeNi6Pd2", "space_group": "C2/m", "property": "electric field gradients and quadrupole couplings", "method": {"name": "r²SCAN", "program": "our DFT code", "known_error": "In our tests on 74 crystals, none a known magnet or with a U, 83 quadrupole couplings lay typically 10% from the measured ones, but small ones can be far off, and in four salts with nearly degenerate d orbitals Fe's Mössbauer splittings were mostly 1.6 to 3 times too large."}, "notes": ["The gradients are for atoms at rest. Vzz is the tensor's principal value of largest size. A coupling is the size of eQVzz/h, for the isotope's tabulated quadrupole moment Q (Stone, IAEA, INDC(NDS)-0833, 2021). A site's number counts its element's sites in the structure's order.", "The gradient at Pd is what is left of large parts that cancel. In our repeats of gradients over 0.3 × 10²¹ V/m² that passed our other checks, our DFT code's and VASP's sizes differed by over a quarter at 3 of 36 sites of Pd and 12 of 55 of Pt.", "The gradients are those of the magnetic state, whose order, uneven filling of the orbitals or slight distortion can give a site a gradient or an asymmetry that the structure's symmetry forbids. Where it makes a site's atoms differ, the largest is given. An NQR line leaves out the hyperfine field of that order, which would split it.", "The remaining notes are on the crystal's structure and ground state.", "r²SCAN puts the magnetic metals Cr, Fe and Co too low in energy beside many of their compounds, so one that has been made can seem unstable, most of all where that element is among its competing phases.", "r²SCAN can give a metal moments that are too large, or that the real one lacks, and can choose the wrong order."], "caution": "Some of these results are doubtful; see the notes after them.", "structure": {"cell": {"a": 10.858, "b": 3.58, "c": 5.737, "beta": 108.4}, "sites": [["Fe", "2a", 0, 0, 0], ["Ni", "4i", 0.1202, 0, 0.6824], ["Ni", "4i", 0.2254, 0, 0.3254], ["Ni", "4i", 0.3305, 0, 0.0012], ["Pd", "4i", 0.4425, 0, 0.6697]], "relaxed_in": "r²SCAN", "starting_structure": "a calculated one from the Alexandria database"}, "values": {"sites": {"Fe": {"Vzz_1e21_V_per_m2": 0.68, "asymmetry": 0.87}, "Ni1": {"Vzz_1e21_V_per_m2": -1.85, "asymmetry": 0.14, "Vzz_axis": "along c", "isotope": "61Ni", "quadrupole_coupling_size_MHz": 7.24, "highest_NQR_line_MHz": 3.63}, "Ni2": {"Vzz_1e21_V_per_m2": 1.36, "asymmetry": 0.99, "isotope": "61Ni", "quadrupole_coupling_size_MHz": 5.31, "highest_NQR_line_MHz": 3.06}, "Ni3": {"Vzz_1e21_V_per_m2": 2.14, "asymmetry": 0.09, "Vzz_axis": "at 37° to its shortest bond (to Ni)", "isotope": "61Ni", "quadrupole_coupling_size_MHz": 8.37, "highest_NQR_line_MHz": 4.19}, "Pd": {"Vzz_1e21_V_per_m2": -0.97, "asymmetry": 0.79, "isotope": "105Pd", "quadrupole_coupling_size_MHz": 15.5, "highest_NQR_line_MHz": 4.25}}}, "ground_state": {"method": "r²SCAN", "program": "our DFT code", "energy_above_hull_meV_per_atom": 50, "magnetic_order": "ferromagnetic"}, "notes_on_the_results": {"notes": ["By Löwdin's projections, Ni1's d orbitals hold 8.81 electrons, and dxy + dx²−y² − (dxz + dyz)/2 − dz² is −0.08, with z along the axis of Vzz; Ni2's d orbitals hold 8.80 electrons, and dxy + dx²−y² − (dxz + dyz)/2 − dz² is +0.05, with z along the axis of Vzz; Ni3's d orbitals hold 8.78 electrons, and dxy + dx²−y² − (dxz + dyz)/2 − dz² is +0.09, with z along the axis of Vzz. These counts move charge from anions to cations, so they compare only between sites with like neighbours, and to about 0.03 electron. A positive imbalance makes Vzz more positive, but uneven p orbitals, which aren't counted, often outweigh it.", "The gradient at Ni1, Ni2 and Ni3 is less sure than the known error says. In our repeats of gradients over 0.3 × 10²¹ V/m² that passed our other checks, our DFT code's and VASP's sizes differed by over a quarter at 17 of 48 sites of Ni and 12 of 44 of Ir, against 4% of all others.", "At Fe and Pd, a coarser mesh of k-points may change the gradient by up to a quarter, or by 0.04 × 10²¹ V/m² where it is small.", "Where the asymmetry is near 1, Vzz's sign and axis say little."]}, "run_times": {"this_property": ["Our DFT code, r²SCAN single point with electric field gradients, 2 runs (9 atoms, spin-polarised): 2.2 min (1,760 k-points) and 3.8 min (4,200 k-points) on 16 vCPUs (AMD EPYC).", "Our DFT code, r²SCAN single point (9 atoms, 972 k-points, spin-polarised): 95 s on 16 vCPUs (AMD EPYC).", "Together these used 2.0 vCPU-hours."]}}